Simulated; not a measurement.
{"formula": "La2In5Sn", "space_group": "Pbam", "property": "relaxed structure and formation energy", "method": {"name": "r²SCAN", "program": "dft", "known_error": "On alloys and other crystals with few anions or none in our tests, it missed measured formation enthalpies by 0.05 eV per atom and volumes by 1.5% on average. Its competing phases and elements may have used any of our builds. Put on one zero, their energies agreed within 0.13 meV per atom in nine of ten, but about one magnetic run in fifty ended in another state."}, "notes": ["A learned potential took the relaxation's first steps, and DFT finished it. No distortion of lower symmetry was looked for, except any that an order of spins or orbitals brings, so the crystal may be unstable against one.", "The values with spin–orbit coupling rest on a further run, with no atom moved. All the others leave it out.", "The hull is built from a list of measured and predicted phases of these elements, in the same method. Most of those were relaxed by a learned potential and then loosely by DFT, which in a few left the potential's cell as it was.", "The states at the Fermi level are averaged over about 0.1 eV.", "A label such as In1 counts that element's sites, in the structure's order.", "The formation energy is relative to double hcp La, tetragonal In and grey Sn.", "Our list of phases has no other structure of this formula, so none was compared.", "r²SCAN puts grey tin, the reference for Sn, about 0.1 eV per atom too far below white tin, the metal (against the real difference in Mehl et al., arXiv:2010.07168). So a metal's formation energy can be about 0.1 eV too high for each Sn atom, as our fit to measured intermetallics also finds, with a wide scatter. That changes its energy above the hull only where elemental Sn is a competing phase."], "structure": {"cell": {"a": 6.79, "b": 13.538, "c": 4.736}, "sites": [["La", "4g", 0.2398, 0.378, 0], ["In", "2b", 0, 0, 0.5], ["In", "4g", 0.2385, 0.1285, 0], ["In", "4h", 0.0093, 0.7508, 0.5], ["Sn", "2d", 0, 0.5, 0.5]], "relaxed_in": "r²SCAN", "before_relaxation": {"source": "a calculated one from the Alexandria database", "space_group": "Pbam", "cell": {"a": 6.84, "b": 13.6, "c": 4.72}, "sites": [["La", "4g", 0.2394, 0.3778, 0], ["In", "2b", 0, 0, 0.5], ["In", "4g", 0.2383, 0.1281, 0], ["In", "4h", 0.0103, 0.7499, 0.5], ["Sn", "2d", 0, 0.5, 0.5]]}}, "values": {"formation_energy_eV_per_atom": -0.599, "energy_above_hull_meV_per_atom": 1, "cohesive_energy_eV_per_atom": 3.49, "band_gap_eV": 0.0, "states_at_fermi_level_per_eV_per_atom": 0.39, "unenhanced_sommerfeld_coefficient_mJ_per_K2_per_mol_of_atoms": 0.91, "density_g_per_cm3": 7.4, "volume_Å3_per_atom": 27.21, "magnetic_order": "none", "formation_energy_with_spin_orbit_eV_per_atom": -0.603, "band_gap_with_spin_orbit_eV": 0.0, "states_at_fermi_level_with_spin_orbit_per_eV_per_atom": 0.38, "dimensions_of_bonding": 3, "is_polar": false, "nearest_neighbours_Å": {"La–Sn": 3.31, "In–In": 3.33}, "neighbours": {"La": "2 Sn at 3.31 Å and 10 In (3 at 3.38, 6 at 3.39 and 1 at 3.41 Å) [cuboctahedron]", "In1": "6 In (4 at 3.35 and 2 at 3.37 Å), 4 La at 3.38 Å and 2 Sn at 3.40 Å [cuboctahedron]", "In2": "6 In (2 at 3.33, 2 at 3.35 and 2 at 3.36 Å), 4 La (1 at 3.38, 2 at 3.39 and 1 at 3.41 Å) and 2 Sn at 3.43 Å [cuboctahedron]", "In3": "7 In at 3.33 to 3.40 Å, 4 La at 3.39 Å and 1 Sn at 3.40 Å [cuboctahedron]", "Sn": "4 La at 3.31 Å and 8 In (4 at 3.40 and 4 at 3.43 Å) [cuboctahedron]"}, "lowest_mixture_of_other_formulas": [{"formula": "LaIn2Sn", "space_group": "P4/mmm", "share_of_atoms": 0.5, "formation_energy_eV_per_atom": -0.601, "structure_is_from": "Alexandria"}, {"formula": "LaIn3", "space_group": "P6_3/mmc", "share_of_atoms": 0.5, "formation_energy_eV_per_atom": -0.598, "structure_is_by_analogy": true}], "energy_above_that_mixture_meV_per_atom": 1}, "notes_on_the_results": {"notes": ["The relaxed crystal is itself among the listed phases, one from Alexandria.", "No lower state came from starting with parallel or opposed spins."]}, "run_times": {"relaxation_and_ground_state": ["The learned potential PET-MAD, first guess at the structure, which DFT may not use (16 atoms): 14 s on 4 vCPUs (AMD EPYC).", "r²SCAN single point, 3 runs (16 atoms): from 15 s (80 k-points, light settings) to 23 s (24 k-points, spin-polarised) on 4 vCPUs (AMD EPYC), summing to 53 s.", "r²SCAN single point, 8 runs: from 9 s (16 atoms, 80 k-points, spin-polarised, light settings) to 21 s (32 atoms, 54 k-points, spin-polarised, light settings) on 16 vCPUs (AMD EPYC), summing to 2.1 min.", "r²SCAN relaxation, 2 runs (16 atoms): 19 s (96 k-points, 5 steps) and 24 s (216 k-points, 4 steps) on 16 vCPUs (AMD EPYC).", "r²SCAN single point with band energies (16 atoms, 96 k-points, bands at 107 k-points): 24 s on 16 vCPUs (AMD EPYC).", "r²SCAN single point with density of states (16 atoms, 64 k-points, 512-point k-mesh for the density of states): 20 s on 16 vCPUs (AMD EPYC).", "r²SCAN+SOC single point with density of states (16 atoms, 64 k-points, 512-point k-mesh for the density of states): 81 s on 16 vCPUs (AMD EPYC).", "Together these used 83 vCPU-minutes."]}}